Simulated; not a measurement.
{"film": "amorphous In–Ga–Zn oxide (In:Ga:Zn = 4:1:1)", "defect": "one Cl in place of an O", "series": "Cl atoms in place of O in amorphous In–Ga–Zn oxide (In:Ga:Zn = 4:1:1), from site to site", "method": "Plane-wave PAW DFT in our DFT code, at the one k-point (¼, ¼, ¼) and at the film's own fixed lattice. r²SCAN found the structures, with the middle of a smooth cutoff at 330 eV in the searches and then at 540 eV. HSE06, DD-PBE0 and HISS are single points at those structures, at 510 eV. DD-PBE0 has 1/ε∞ = 0.257 of exact exchange, by the film's calculated ε∞, and HISS is a double range-separated hybrid. An even number of electrons was relaxed without spin, and then tested for a lower magnetic state in r²SCAN, but not in the hybrids. \"HSE06, relaxed\" is no single point, but has each structure converged again in HSE06. At each charge DFT relaxed starting structures about the site. Where a first round of those gave a form of the wanted sort, with an even number of electrons, a learned potential proposed more. The lowest form of that sort was taken, which needn't be the lowest in the cell. Where hops were searched, it then settled, step by step, into any lower minimum that it reaches with its charge kept, either over less than 0.2 eV or, if that minimum is no hop away, by a way no higher than its lowest hop. The film wasn't annealed about it. At +1 it's the ion Cl⁻ at the chosen O's site, or within 2.5 Å of it. At −1, r²SCAN searched for a form that traps two further electrons on metals, of which one lies within 4.2 Å of that site or of the ion. Where there is none, or the level (+1/−1) lies over the conduction edge, it's a shallow donor as far as this search shows, and any such trap is at most metastable. Its starts had the ion at or beside its site, so that form and level are for an ion that has had no time to diffuse away. Parting into a neutral vacancy and a distant ion is often lower, and is estimated apart, where both were calculated. That adds the vacancy's formation energy to that of the added ion that is its cell's lowest in r²SCAN, with no interaction or barrier. Charge 0 wasn't searched, since all three traps of one electron that we tested gave it to the band in a larger cell. A formation energy has the Fermi level at the same method's conduction edge, counts Cl from ½Cl₂ and O from ½O₂ at rest, and has Kumagai and Oba's correction for a charge's images. A level (q/q′) is the Fermi level at which those charges' lowest forms tie. Unless they say otherwise, levels are counted from the same method's conduction edge in the perfect cell, with its atoms at rest, so a positive one is in the band. The valence edge is that cell's highest filled level, and a level under it means that the holes would rather be in the band. Two charges' forms may lie at different places, and what is calculated from both then includes the energy of that move. The edges are from a 2×2×2 mesh through Γ. Electrons that spread over more than a quarter of the atoms are the band's, and give no value. Atoms' charges and spins, lengths and harmonic wavenumbers are r²SCAN's, the last with all but the defect's own atoms held. A free energy adds the ideal gases, those atoms' modes and an O₂'s spin states, less the chosen O's three modes for each O of the film that those atoms include or replace, and no other change in the film's vibrations or edges. To see whether the glass itself had relaxed, each of r²SCAN's forms was undone and relaxed, which can miss a gain. A form one hop away wasn't, and may include one. It's the end of a hop that was recorded, and others may end lower. In, Ga and Zn count as bonded to O, F or N within 2.65, 2.35 and 2.5 Å, and to Cl within 0.35 more. Two anions are bonded within 2.1 Å, or 2.3 with Cl. A metal's count of O leaves out an added O₂. Its bond to O is broken or made if it passes that length by 0.15 Å on both sides. Coordinates are in Å from the middle of the defect's anions, or from the O that has most of a lone hole, as are a form's distances to the chosen site and to other forms. The film's change leaves out any atom that is added or taken out, with its bonds.", "film's_making": "The film is modelled by 7 cubic, periodic and stoichiometric cells of 174 atoms, with no surface and no hydrogen of their own. A learned potential cooled each from a melt, at 10 K/ps from 1,900 to 700 K, at no pressure. 1 more of this film's cells was dropped for beginning to crystallise. r²SCAN relaxed the cells to zero pressure, though a cube keeps a shear stress of about 1 GPa, and aged them: it put a vacancy (neutral, and +2) or a proton at each O, or a hydride beside each metal atom, relaxed, undid that and relaxed again, and kept any form that was over 0.04 eV lower with no O–O or metal–metal bond. A wider search can still find lower ones. A sputtered or ALD film isn't made so, and its structure may differ.", "known_errors": "At 30 sites of ten such defects in three compositions, r²SCAN's search was repeated with up to twice the starts and other random shakes. Of their 55 forms, 51 kept their energy within 0.05 eV. The other four differed by 0.3 to 0.5 eV (20 to 35% of r²SCAN's mean gap), two each way, so a search can miss a lower form. The two that fell were among the five traps beside F or Cl, so the level (+1/−1) may well be too high, there by 0.15 eV. In cells four times as large, relaxed again in r²SCAN at the lower cutoff and with no new search, 55 formation energies moved by 0.13 eV, and 39 levels by 0.12 (root mean squares; both about 9% of that gap). Those of charged added O, of two holes and of two trapped electrons moved by up to 0.5. At the same structures, 16 r²SCAN levels differed in VASP by 0.04 eV, and 47 formation energies by 0.08 (root mean squares; 3 and 6% of that gap). At 15 sites this defect's formation energy at +1 was higher there, by 0.13 eV (9%) on average, for a reason that we haven't traced. From each method's conduction edge, 27 two-electron levels of added O, and of N, F or Cl in an O's place, lay on average 0.60 eV higher in r²SCAN than in the RPA with G₀W₀'s edge, and 0.42 higher in HSE06 (20 and 14% of G₀W₀'s gap). DD-PBE0's and HISS's differed from the RPA's by 2 and 4% of it (root mean squares).", "lab_check": "No energy or level of this defect in an amorphous film was compared with a measurement, so those and their trends with composition are unchecked. In crystals, the enthalpies of making ZnCl₂, GaCl₃ and InCl₃ from their metals' oxides and Cl₂, with O₂ given off, were compared with measured ones, at 298 K and with r²SCAN's harmonic modes. HSE06's were 0.06 eV off for each Cl (a root mean square; 25% of these small enthalpies), within our bar of 0.2 eV, r²SCAN's 28%, DD-PBE0's 24% and HISS's 9%. HSE06's changes between metals were off by 12% of the measured changes, within our bar of 50%. None has dispersion, which would lower these open crystals, so errors may cancel there. HSE06's gap of amorphous InGaZnO₄ is 21% under measured ones, and DD-PBE0's and HISS's are 8 to 9% over.", "cell": {"atoms": "In48 Ga12 Zn12 O102", "side_Å": 13.17, "film's_density_g/cm³": 6.37}, "site": "cell 5, site 103 (In3), an O that was chosen at random, apart from its cell's others", "that_O_in_the_perfect_film": {"its_metals_(and_how_many_O_each_has)": "In at 2.11 Å (5 O), In at 2.11 Å (5 O), In at 2.11 Å (6 O)", "Bader_charge_e": -1.3, "electron's_potential_energy_over_the_mean_at_O_eV": 0.08, "atoms_within_3.5_Å_of_it_xyz": "O 0.00 0.00 0.00; In 0.45 2.00 -0.49; In 0.13 -1.46 -1.52; In -1.48 -0.88 1.22; In 2.72 -0.18 0.54; O -0.79 -2.69 0.02; O 2.02 1.76 0.88; O 2.32 -1.11 -1.31; O -1.36 -0.64 -2.65; O -1.13 2.05 -2.03; O -3.16 0.14 0.15; O -1.93 0.77 2.54; O 2.22 -1.97 1.54; O -0.42 -1.81 2.85; In -2.77 0.75 -1.83; O -0.96 3.25 0.47; O 1.64 1.99 -2.25"}, "cell's_gap_eV": {"r²SCAN": 1.22, "HSE06": 2.22, "DD-PBE0": 2.98, "HISS": 3.11, "HSE06, relaxed": 2.3}, "calculated_static_permittivity_in_the_correction": 14.0, "charges": [{"charge": "+1", "starting_structures": "26", "it_is": "a chloride ion", "its_anions": [{"atom": "Cl", "its_metals_(and_how_many_O_each_has)": "In at 2.46 Å (5 O), In at 2.62 Å (4 O), In at 2.64 Å (5 O), In at 2.83 Å (5 O)", "Bader_charge_e": -0.66}], "from_the_chosen_site_Å": 0.43, "film's_change": {"furthest_move": "Zn by 1.22 Å", "move_over_0.5_Å": "1 Zn, 4 O and 1 In", "bonds_broken": "3 In–O, 1 Ga–O and 1 Zn–O", "bonds_made": "4 In–O and 2 Zn–O"}, "atoms_within_3.5_Å_xyz": "Cl 0.00 0.00 0.00; In -1.79 -1.33 1.02; In 0.08 -1.83 -1.87; In 0.64 2.37 -0.99; O 2.15 1.66 0.33; In 2.80 -0.40 0.23; O 2.19 -1.35 -1.62; O -0.87 -2.92 -0.27; O -1.06 1.80 -2.33; O -2.02 0.39 2.37; O -3.17 -0.08 -0.11; O -1.00 3.07 0.13; O 2.12 -2.20 1.20; O -1.43 -0.95 -2.86; O -0.56 -2.11 2.59; In -2.51 2.00 1.10", "its_own_atoms'_wavenumbers_cm⁻¹": [319, 211, 156], "formation_energy_eV": {"r²SCAN": 1.58, "HSE06": 1.9, "DD-PBE0": 2.23, "HISS": 2.43, "HSE06, relaxed": 1.94}, "of_which_the_images'_correction_in_r²SCAN_eV": 0.12, "to_add_for_a_free_energy_eV": {"against": "1 bar of Cl₂ and 0.2 bar of O₂"}}, {"charge": "−1", "starting_structures": "41, of which 31 shared their charge with a band, or had no bond to hold it", "it_is": "a chloride ion, with two electrons trapped near it", "its_anions": [{"atom": "Cl", "its_metals_(and_how_many_O_each_has)": "In at 2.55 Å (5 O), In at 2.69 Å (4 O), In at 2.79 Å (5 O), In at 2.80 Å (4 O)", "Bader_charge_e": -0.68}], "trapped_electrons": {"of_the_highest_filled_level": "In with 3 O has 28% (and gains 0.85 e), In with 5 O has 11% (and gains 0.32 e)", "closest_of_those_metals": "In–In at 3.03 Å, against 3.26 in the perfect film"}, "from_the_chosen_site_Å": 0.65, "film's_change": {"furthest_move": "O by 2.00 Å", "move_over_0.5_Å": "7 O and 2 In", "bonds_broken": "6 In–O, 1 Ga–O and 3 Zn–O", "bonds_made": "5 In–O and 1 Zn–O"}, "atoms_within_3.5_Å_xyz": "Cl 0.00 0.00 0.00; In -1.99 -1.29 0.94; In 0.43 2.41 -1.13; In 2.67 -0.80 0.14; In -0.15 -1.99 -1.97; O 1.96 -1.62 -1.71; O 2.75 1.19 0.62; O -1.27 1.65 -2.28; O -1.09 -2.95 -0.35; O -2.36 0.42 2.19; O 1.98 -2.45 1.21; O 0.64 3.26 0.64; Zn 1.75 2.26 1.84; O -0.74 -2.19 2.50; O 1.54 1.59 -2.64; O -3.44 -0.35 -0.38", "its_own_atoms'_wavenumbers_cm⁻¹": [254, 196, 141], "trapped_electrons'_Kohn–Sham_level_from_the_conduction_edge_eV": {"r²SCAN": -0.5, "HSE06": -1.08, "DD-PBE0": -1.79, "HISS": -1.63, "HSE06, relaxed": -1.12}, "formation_energy_eV": {"r²SCAN": 3.56, "HSE06": 3.46, "DD-PBE0": 3.12, "HISS": 3.17, "HSE06, relaxed": 3.43}, "of_which_the_images'_correction_in_r²SCAN_eV": 0.07, "to_add_for_a_free_energy_eV": {"against": "1 bar of Cl₂ and 0.2 bar of O₂"}}], "between_the_charges'_forms_in_r²SCAN_Å": {"+1 and −1": 0.3}, "levels_from_the_conduction_edge_eV": {"(+1/−1)": {"r²SCAN": 0.99, "HSE06": 0.78, "DD-PBE0": 0.45, "HISS": 0.37, "HSE06, relaxed": 0.74}}, "stablest_of_these_charges_at_the_conduction_edge,_before_any_hop": {"r²SCAN": "+1", "HSE06": "+1", "DD-PBE0": "+1", "HISS": "+1", "HSE06, relaxed": "+1"}, "those_methods_agree_on_it": true, "notes": ["At charge +1, this is the form into which it settled while its hops were searched, 0.10 eV under the first search's lowest in r²SCAN. ", "At charge −1, in r²SCAN, the highest filled level lies within 0.55 eV of the conduction edge, so in a larger cell the band may take its electrons.", "In r²SCAN, HSE06, DD-PBE0, HISS and relaxed HSE06 it's a shallow donor here, unless the ion can leave its site behind, and this form at −1 is at most metastable."], "note_on_the_runs": "A run of rough relaxations has up to four, with the time of all and the steps of the longest.", "run_times": ["rough r²SCAN relaxations of a search, in our DFT code, 37 runs (174 atoms): 78 to 6,224 s each on 4 vCPUs (AMD EPYC, Intel Xeon).", "relaxations with a learned potential, and not DFT (174 atoms): 6 s on one shared H100.", "r²SCAN relaxation and single point, in our DFT code, 4 runs (174 atoms): 400 to 672 s each on 8 vCPUs (AMD EPYC 9755, Intel Xeon).", "single points in HSE06, DD-PBE0, HISS, with the search for lower states, in our DFT code, 3 runs (174 atoms): 40 to 57 s each on one H100.", "HSE06 relaxation and single point, in our DFT code, 3 runs (174 atoms): 24 to 32 s each on one H100.", "r²SCAN force constants by finite differences, in our DFT code, 4 runs (174 atoms): 240 to 669 s each on 8 vCPUs (AMD EPYC, Intel Xeon).", "the molecule Cl₂ in each method, with its modes, in our DFT code (2 atoms): 248 s on 8 vCPUs (Intel Xeon).", "the molecule O₂ in each method, in our DFT code (2 atoms): 58 s on one H200.", "rough r²SCAN relaxations of a search, in our DFT code (174 atoms): 53 s on 8 vCPUs (AMD EPYC).", "r²SCAN relaxation and single point, in our DFT code (174 atoms): 18 s on one H200.", "single points in HSE06, DD-PBE0, HISS, with the search for lower states, in our DFT code (174 atoms): 40 s on one H200.", "HSE06 relaxation and single point, in our DFT code (174 atoms): 23 s on one H200.", "single points in r²SCAN, HSE06, DD-PBE0, HISS, with the search for lower states, in our DFT code (174 atoms): 136 s on one H200.", "single points in HSE06, with the search for lower states, in our DFT code (174 atoms): 39 s on one H200."]}